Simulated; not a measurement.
{"formula": "Y3TiAl8", "space_group": "R3m", "property": "plasma frequency and Fermi velocity", "method": {"name": "r²SCAN", "program": "The DFT code and BoltzTraP2 26.3.1", "known_error": "In our tests on 28 metals, its plasma frequencies missed the measured ones by 13% in the median and were mostly too high, most of all in the magnets Fe and FeSn, at 1.7 and 2.6 times the measured."}, "notes": ["BoltzTraP2 interpolated the bands from 1064 irreducible k-points. The sums over the Fermi surface are at 300 K, without spin–orbit coupling. The plasma frequency is Drude's, unscreened. All electrons are taken to have one mean free path λ, which isn't calculated. Correlations that make electrons heavier are left out.", "These are the figures of the magnetic order that is given, and can change much with that order.", "The remaining notes are on the crystal's structure and ground state.", "r²SCAN can give a metal moments that are too large, or that the real one lacks, and can choose the wrong order."], "structure": {"cell": {"a": 5.452, "c": 26.808}, "sites": [["Y", "3a", 0, 0, 0], ["Y", "3a", 0, 0, 0.1264], ["Y", "3a", 0, 0, 0.5041], ["Ti", "3a", 0, 0, 0.6263], ["Al", "3a", 0, 0, 0.3138], ["Al", "3a", 0, 0, 0.8143], ["Al", "9b", 0.1665, 0.8335, 0.8993], ["Al", "9b", 0.1675, 0.8325, 0.3955]], "relaxed_in": "r²SCAN", "starting_structure": "a calculated one from the Alexandria database"}, "values": {"plasma_frequency_eV": 2.52, "rms_fermi_velocity_1e5_m_per_s": 3.45, "resistivity_times_mean_free_path_1e-16_ohm_m2": 27.8, "lowest_plasma_frequency_eV": 1.91, "highest_plasma_frequency_eV": 2.77, "resistivity_times_mean_free_path_along_best_axis_1e-16_ohm_m2": 23.4, "resistivity_times_mean_free_path_along_worst_axis_1e-16_ohm_m2": 44.8}, "ground_state": {"method": "r²SCAN", "program": "dft", "energy_above_hull_meV_per_atom": 54, "magnetic_order": "antiferromagnetic"}, "notes_on_the_results": {"notes": ["The plasma frequency is 2.77 eV in the ab plane and 1.91 along c, with a root mean square of 2.52. On their own k-mesh, these sums have 0.39 states per eV and atom at the Fermi level.", "The resistivity times λ is 23.4 × 10⁻¹⁶ Ω m² in the ab plane and 44.8 along c, with a harmonic mean of 27.8."]}, "run_times": {"this_property": ["r²SCAN single point with band energies, 10 runs (24 atoms, 256 k-points, spin-polarised): from 50 s (bands at 24 k-points) to 8.8 min (bands at 338 k-points) on 16 vCPUs, summing to 34 min.", "BoltzTraP2, band interpolation and Boltzmann transport, 5 runs (24 atoms): from 4 s (18 bands, 24 irreducible k-points) to 13 s (20 bands, 1,064 irreducible k-points) on 4 vCPUs (AMD EPYC), summing to 32 s.", "Together these used 9.0 vCPU-hours."]}}